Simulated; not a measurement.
{"formula": "Sr2CrWO6", "space_group": "I4/mmm", "property": "dielectric response", "method": {"name": "r²SCAN+U (U = 1 eV on Cr and 3 eV on W) finite displacements for the vibrations and the Born charges, by forces and Berry phases, and HSE06 perturbation theory for the electronic permittivity, at 0 K, in its magnetic order", "program": "dft", "known_error": "In our tests of this method on magnetic insulators in which HSE06 gave a value, most of them with a U, the electronic permittivity was typically 5% from the measured one (12 crystals, whose mean errors reached 10%), and the static one typically 7% (15, many measured at room temperature, whose mean errors reached 21%), but no tested crystal had a moment on a 4d or 5d metal."}, "notes": ["Perturbation theory here doesn't take r²SCAN with spin, so the electronic permittivity is HSE06's, on the same structure.", "The indices and the reflectance, at normal incidence, hold well below the gap and above the vibrations, and the polarisability is by Clausius and Mossotti's relation. A single permittivity is a mean over directions, and the single index and the reflectance follow from the mean electronic permittivity. The principal indices are listed lowest first, and the birefringence is their spread.", "Tensors have x along a and y in the plane of a and b, and a Born tensor is that of the atom at its site's listed position, with a row for each direction of the field. An element's sites are numbered in the structure's order.", "The listed frequencies are harmonic, at Γ and transverse, with each degenerate set given once, and a negative one is imaginary. Stability away from Γ wasn't calculated.", "The values leave out spin–orbit coupling.", "The remaining notes are on the crystal's structure and ground state.", "The gap in r²SCAN+U may be too narrow, but a U on Mo or W can also open a gap in a crystal that is really a metal.", "The magnetic orders were compared without spin–orbit coupling, which is strong on W, and can change which is lowest.", "r²SCAN+U can choose the wrong magnetic order, or give one to a crystal that really has none."], "caution": "Some of these results are doubtful; see the notes after them.", "values": {"static_permittivity": null, "electronic_permittivity": 4.92, "ionic_permittivity": null, "refractive_index": 2.22, "principal_refractive_indices": [2.209, 2.224, 2.224], "birefringence": 0.015, "reflectance_below_the_gap": 0.143, "electronic_polarisability_Å3_per_formula_unit": 16.5, "static_permittivity_tensor": null, "electronic_permittivity_tensor": [[4.94, 0, 0], [0, 4.94, 0], [0, 0, 4.88]], "born_charges_e": [{"site": "Sr", "mean": 2.59, "tensor": [[2.57, 0, 0], [0, 2.57, 0], [0, 0, 2.64]]}, {"site": "Cr", "mean": 4.1, "tensor": [[4.32, 0, 0], [0, 4.32, 0], [0, 0, 3.65]]}, {"site": "W", "mean": 6.81, "tensor": [[6.36, 0, 0], [0, 6.36, 0], [0, 0, 7.73]]}, {"site": "O1", "mean": -2.71, "tensor": [[-1.63, 0, 0], [0, -1.63, 0], [0, 0, -4.86]]}, {"site": "O2", "mean": -2.67, "tensor": [[-3.14, -1.53, 0], [-1.53, -3.14, 0], [0, 0, -1.74]]}], "infrared_active_frequencies_cm-1": [117, 131, 276, 286, 293, 360, 376, 584, 652], "permittivity_that_each_adds": null, "other_optical_frequencies_cm-1": [-96, -95, 128, 130, 262, 368, 385, 673, 675, 871], "highest_polar_longitudinal_frequency_cm-1": 836}, "structure": {"cell": {"a": 5.614, "c": 7.72}, "sites": [["Sr", "4d", 0, 0.5, 0.25], ["Cr", "2a", 0, 0, 0], ["W", "2b", 0, 0, 0.5], ["O", "4e", 0, 0, 0.2539], ["O", "8h", 0.2483, 0.2483, 0]], "relaxed_in": "r²SCAN+U (U = 1 eV on Cr and 3 eV on W)", "starting_structure": "a calculated one from the Materials Project"}, "ground_state": {"method": "r²SCAN+U", "program": "dft", "energy_above_hull_meV_per_atom": 18, "magnetic_order": "antiferromagnetic"}, "notes_on_the_results": {"notes": ["The static permittivity is too unsure to count as a result. A vibration at Γ is imaginary, at 96i cm⁻¹, so in r²SCAN+U the crystal would distort, unless zero-point motion or heat holds it. The ions' response holds only at a minimum. Moving the atoms along the vibration at 96i cm⁻¹ would lower the space group to I4/m. As calculated, the static permittivity would be 21.6 in the plane of a and b and 24.4 along c, with a mean of 22.5.", "The lowest optical vibration's kinetic energy is 100% O, and the highest one's 100% O.", "By site, the lowest vibration's kinetic energy is 100% O2.", "Where the gap without exact exchange is narrow or closed, as it is here, HSE06's electronic permittivity can be far off.", "The structure's symmetry forbids piezoelectricity.", "For comparison, the crystal was relaxed again and calculated wholly in PBEsol, with a U of 2.8 eV on Cr and 6.2 eV on W. Its volume there is 1.0% smaller. Its gap on the k-mesh is then 1.25 eV. That gives a mean electronic permittivity of 5.61 and no firm static one, with the lowest vibration at 119i cm⁻¹. That relaxation, and any run in PBEsol with phonons or Berry phases, count in this record's times, but not in its values.", "The remaining notes are on the crystal's structure and ground state.", "The lowest calculated mixture of competing phases rests on the fitted energy of W, with which that metal's compounds are usually off by 0.1 eV for each of its atoms, and seldom by over 0.3. Alloys and other metal-rich compounds of W are left out in r²SCAN+U, and one of them might lower the mixture."]}, "run_times": {"this_property": ["r²SCAN+U finite-difference Γ-point phonons with their ground state (20 atoms, 96 k-points, spin-polarised): 3.1 min on 16 vCPUs (AMD EPYC).", "r²SCAN+U single point with Berry-phase polarisation, 13 runs (20 atoms, 245 k-points, spin-polarised): 12 to 72 s each on 16 vCPUs, summing to 7.1 min.", "HSE06 single point (20 atoms, 36 k-points, spin-polarised): 2.5 min on 16 vCPUs (AMD EPYC).", "HSE06 DFPT permittivity and Born charges with their ground state (20 atoms, 36 k-points, further k-points of its own for the field's response, spin-polarised): 3.3 min on 32 vCPUs (AMD EPYC).", "PBEsol+U single point, 5 runs (20 atoms, spin-polarised): from 8 s (36 k-points) to 20 s (150 k-points) on 4 vCPUs (AMD EPYC), summing to 59 s.", "PBEsol+U search for the lowest filling of the orbitals, 2 runs (20 atoms, 18 k-points, spin-polarised, light settings): 6 to 43 s each on 4 vCPUs (AMD EPYC).", "PBEsol+U relaxation (20 atoms, 36 k-points, spin-polarised, 7 steps): 24 s on 4 vCPUs (AMD EPYC).", "PBEsol+U single point with band energies, 2 runs (20 atoms, 150 k-points, spin-polarised): 11 s (bands at 23 k-points) and 14 s (bands at 46 k-points) on 16 vCPUs (AMD EPYC).", "PBEsol+U DFPT Γ-point phonons, permittivity and Born charges with their ground state (20 atoms, 96 k-points, further k-points of its own for the field's response, spin-polarised): 1.9 min on 16 vCPUs (AMD EPYC).", "Together these used 5.9 vCPU-hours."]}}